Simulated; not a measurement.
{"formula": "SrAg2MnV2O8", "space_group": "C2/c", "property": "magnetic ground state among collinear orders", "method": {"name": "r²SCAN+U (U = 1.7 eV on Mn and 1 eV on V)", "program": "dft", "known_error": "On oxides and halides with a U in our tests, it told rightly whether a magnet has a net moment or is an antiferromagnet in 158 of 184, missed measured ordered moments by 0.3 μB on average, and gave an order to 10 of 11 that really have none. Its competing phases and elements may have used one too. Put on one zero, their energies agreed within 0.13 meV per atom in nine of ten, but about one magnetic run in fifty ended in another state."}, "notes": ["The moments are spins alone, and a site's is that within a sphere whose radius is about 0.4 of its atom's shortest bond.", "In our tests on oxides, the gap in r²SCAN with a U missed measured ones by 0.5 eV on average, and was about as often too wide as too narrow."], "caution": "Some of these results are doubtful; see the notes after them.", "structure": {"cell": {"a": 9.764, "b": 5.605, "c": 13.789, "beta": 90.55}, "sites": [["Ag", "8f", 0.1623, 0.4484, 0.0959], ["Sr", "4e", 0, 0.9169, 0.25], ["Mn", "4a", 0, 0, 0], ["V", "8f", 0.1735, 0.4607, 0.3696], ["O", "8f", 0.0724, 0.2088, 0.3812], ["O", "8f", 0.112, 0.308, 0.9401], ["O", "8f", 0.1589, 0.097, 0.5977], ["O", "8f", 0.1677, 0.4408, 0.7536]], "relaxed_in": "r²SCAN+U (U = 1.7 eV on Mn and 1 eV on V)", "starting_structure": "a measured one from the Crystallography Open Database"}, "values": {"magnetic_order": "ferromagnetic", "kind_of_order_is_decided_in_this_method": false, "net_moment_μB_per_formula_unit": 5.0, "magnetisation_T": 0.31, "site_moments_μB": {"Mn": 4.16, "V": 0.08}, "list_of_orders": [{"order": "parallel spins", "energy_meV_per_magnetic_atom": 0}, {"order": "spins opposed in none of the Mn–Mn pairs at 5.61 Å and half at 6.89 Å", "energy_meV_per_magnetic_atom": 0.0}, {"order": "spins opposed in none of the Mn–Mn pairs at 5.61 Å and all at 6.89 Å", "energy_meV_per_magnetic_atom": 0.1}, {"order": "spins opposed in all of the Mn–Mn pairs at 5.61 Å and half at 6.89 Å", "energy_meV_per_magnetic_atom": 0.8}]}, "ground_state": {"method": "r²SCAN+U", "program": "dft", "energy_above_hull_meV_per_atom": 23}, "notes_on_the_results": {"notes": ["By their coarse meshes of k-points, the list's energies can be several meV off.", "The lowest orders that were compared lie within 1 meV per magnetic atom of each other, so in this method the crystal would order only below about 10 K, if at all, unless other pairs of spins couple more strongly.", "The magnetic order is undecided, since the lowest states are too close to rank with confidence. One of them has opposed spins and no net moment, and the values are for another.", "This is the lowest state found from 11 collinear starts. The list's distances and energies, per Mn, are from rougher runs with fewer k-points, on the structure relaxed from parallel spins. With the full k-points, and relaxed only where that promised a gain, the best other state of short period lies 0.1 meV per Mn higher. An order that turns over less often, as with two layers up and two down, lies closer to parallel spins, at 0.0 meV per Mn with the full k-points, but isn't counted as the best other state. In the rougher runs, an opposed order at +1.4 meV per Mn has a gap in r²SCAN+U that is 0.18 eV wider than parallel spins'. The list leaves out further states, from +0.9 up."]}}